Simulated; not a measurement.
{"formula": "CaYCo2Si4", "space_group": "Amm2", "property": "optical response and colour of a metal", "method": {"name": "r²SCAN", "program": "dft", "known_error": "In our tests on 21 metals, its reflectance near 633 nm missed the measured one by 4 percentage points in the median, but by 19 to 28 in copper, TiN and AuAl₂, and in an earlier test by 38 in VN."}, "notes": ["The spectrum is that of independent particles, without local fields or spin–orbit coupling. The free electrons' damping isn't calculated, but taken as 0.1 eV. The transitions between bands are smeared by 0.1 eV, and their lifetimes, which would smooth peaks and dips, are left out.", "A reflectance is a flat surface's at normal incidence, and the colour is that of its mirror reflection in daylight. They and ε are means over polarisations. The film is free-standing and has that mean ε, and the sunlight is AM1.5G. The sphere is far smaller than the wavelength, and a value for a range is a mean over photon energy. The dip is the lowest clear local minimum from 390 to 750 nm, and its place is only rough.", "The lowest plasmon is taken as the first energy at which ε₁ rises through zero with an ε₂ under 2, or under 5 if that zero is sharp. The strongest peak of energy loss can lie far higher. Over 8 eV ε₁ often grazes zero, so the plasmon can be many eV wide, and another zero could have counted. Its energy hasn't been tested against measurement.", "The remaining notes are on the crystal's structure and ground state.", "r²SCAN puts the magnetic metals Cr, Fe and Co too low in energy beside many of their compounds, so one that has been made can seem unstable, most of all where that element is among its competing phases."], "values": {"unscreened_plasma_energy_of_free_electrons_eV": 4.39, "least_unscreened_plasma_energy_over_polarisations_eV": 2.71, "polarisation_of_plasmon_and_onset": "along a", "lowest_plasmon_eV": 16.81, "interband_onset_eV": null, "reflectance_percent": {"450 nm": 41, "550 nm": 36, "633 nm": 45, "650 nm": 46}, "permittivity_at_633_nm": {"ε1": -0.3, "ε2": 11}, "dip_in_reflectance": {"wavelength_nm": 520, "reflectance_percent": 34}, "interband_ε2": {"0.5 eV": 44, "0.75 eV": 32, "1 eV": 24, "1.25 eV": 18, "1.5 eV": 14, "2 eV": 11, "3 eV": 12, "5 eV": 9.0}, "plasmonic_quality_−ε1/ε2_at_633_nm": 0.03, "colour_CIELAB": {"L*": 68, "a*": 9, "b*": -2, "C*": 9}, "sunlight_absorbed_by_an_opaque_piece_percent": 47, "daylight_through_a_10_nm_film_percent": 42, "width_of_hyperbolic_range_eV": 0.0, "absorption_of_a_small_sphere_in_water_um2_per_um3": {"400 to 700 nm": 18, "700 to 1350 nm": 8.6}, "mean_interband_ε2_from_800_to_2500_nm": 25}, "structure": {"cell": {"a": 3.925, "b": 4.087, "c": 16.314}, "sites": [["Ca", "2a", 0, 0, 0], ["Y", "2b", 0.5, 0, 0.2165], ["Co", "2a", 0, 0, 0.7857], ["Co", "2b", 0.5, 0, 0.4262], ["Si", "2a", 0, 0, 0.3552], ["Si", "2a", 0, 0, 0.6512], ["Si", "2b", 0.5, 0, 0.5644], ["Si", "2b", 0.5, 0, 0.8559]], "relaxed_in": "r²SCAN", "starting_structure": "a calculated one from the Open Quantum Materials Database"}, "ground_state": {"method": "r²SCAN", "program": "dft", "energy_above_hull_meV_per_atom": 50, "magnetic_order": "none"}, "notes_on_the_results": {"notes": ["The free electrons' plasma energy is 4.39 eV (5.3 along a, 4.7 along b and 2.7 along c). The plasmon is given for light polarised along a, where the crystal conducts best. That polarisation's ε₁ first rises through zero at 2.04 eV, but with an ε₂ of 9.7 that is too damped to count as a plasmon. The lowest zero that is sharp, or has little loss, is the plasmon at 16.81 eV.", "Up to 8 eV, the mean ε₂ of the transitions between bands has a local peak of 12 at 2.8 eV. For light polarised along a, the ε₂ of the transitions between bands is already over 1 at 0.3 eV, the lowest energy that is looked at, so no onset is given. A clear window, in which it stays under 1 just above the plasmon, is looked for only where the plasmon lies under 5 eV.", "At 633 nm, by axis, ε is −0.83 + 9.6i along a, 1.0 + 9.9i along b and −1.1 + 15i along c. Depending on the polarisation, it reflects 43% along a, 40% along b and 50% along c, a contrast of 10 points.", "Between 0.5 and 5 eV, a small sphere of it in water absorbs with its most prominent peak at 2.19 eV, where its cross-section for each volume is 20 μm² per μm³ and ε is 0.90 + 8.5i for the polarisation that absorbs most. By 5 eV that cross-section has risen further, to 49. The sphere's plasmon needs ε₁ near −3.5 and a small ε₂.", "From 3.55 eV to 5.92 eV, ε₁ is negative for one polarisation and positive for another, and that is the widest of several such stretches. But to count as hyperbolic it has to be larger in size than ε₂ in both, and no such range is 0.05 eV wide. Within that stretch it comes nearest at 4.08 eV, where ε is 0.84 + 11i along a, 4.2 + 9.0i along b and −2.1 + 10i along c."]}, "run_times": {"this_property": ["r²SCAN single point with independent-particle optics (8 atoms, 448 k-points, 224-point k-mesh for the optics, 98 bands, k·p interpolation between the k-points): 96 s on 4 vCPUs (AMD EPYC)."]}}